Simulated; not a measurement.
{"formula": "MnH2CPO6", "space_group": "C2/m", "property": "dielectric response", "method": {"name": "r²SCAN+U (U = 1.7 eV on Mn) finite displacements for the vibrations and the Born charges, by forces and Berry phases, and HSE06 perturbation theory for the electronic permittivity, at 0 K, in its magnetic order", "program": "dft", "known_error": "In our tests of this method on magnetic insulators in which HSE06 gave a value, most of them with a U, the electronic permittivity was typically 5% from the measured one (12 crystals, whose mean errors reached 10%), and the static one typically 7% (15, many measured at room temperature, whose mean errors reached 21%), but no tested crystal was molecular or hydrogen-bonded."}, "notes": ["Perturbation theory here doesn't take r²SCAN with spin, so the electronic permittivity is HSE06's, on the same structure.", "Harmonic stretches of bonds to H lie several per cent above the real ones.", "Any group that turns in the real crystal, and would add to the static permittivity, is held here in one orientation.", "The indices and the reflectance, at normal incidence, hold well below the gap and above the vibrations, and the polarisability is by Clausius and Mossotti's relation. A single permittivity is a mean over directions, and the single index and the reflectance follow from the mean electronic permittivity. The principal indices are listed lowest first, and the birefringence is their spread.", "Tensors have x along a and y in the plane of a and b, and a Born tensor is that of the atom at its site's listed position, with a row for each direction of the field. An element's sites are numbered in the structure's order.", "The listed frequencies are harmonic, at Γ and transverse, with each degenerate set given once. Stability away from Γ wasn't calculated.", "The remaining notes are on the crystal's structure and ground state.", "In our tests on oxides of divalent Mn or Ni, the gap in r²SCAN with a U was mostly too narrow, by up to 1.8 eV.", "r²SCAN+U can choose the wrong magnetic order, or give one to a crystal that really has none."], "structure": {"cell": {"a": 5.999, "b": 15.053, "c": 5.517, "beta": 111.87}, "sites": [["Mn", "4g", 0, 0.1922, 0], ["H", "8j", 0.2213, 0.4049, 0.3228], ["C", "4i", 0.103, 0, 0.9478], ["P", "4h", 0, 0.329, 0.5], ["O", "8j", 0.1114, 0.2758, 0.7503], ["O", "8j", 0.1787, 0.0744, 0.9106], ["O", "8j", 0.2084, 0.39, 0.4926]], "relaxed_in": "r²SCAN+U (U = 1.7 eV on Mn)", "starting_structure": "a measured one from the Crystallography Open Database"}, "values": {"static_permittivity": 6.09, "electronic_permittivity": 2.57, "ionic_permittivity": 3.52, "refractive_index": 1.6, "principal_refractive_indices": [1.55, 1.614, 1.648], "birefringence": 0.099, "reflectance_below_the_gap": 0.054, "electronic_polarisability_Å3_per_formula_unit": 9.5, "static_permittivity_tensor": [[6.14, 0, -0.24], [0, 5.72, 0], [-0.24, 0, 6.42]], "electronic_permittivity_tensor": [[2.53, 0, -0.1], [0, 2.72, 0], [-0.1, 0, 2.48]], "born_charges_e": [{"site": "Mn", "mean": 2.49, "tensor": [[2.4, 0, 0.14], [0, 2.63, 0], [0.08, 0, 2.43]]}, {"site": "H", "mean": 0.81, "tensor": [[0.92, 0.25, -0.75], [0.38, 0.54, -0.5], [-0.51, -0.22, 0.98]]}, {"site": "C", "mean": 1.59, "tensor": [[1.06, 0, -0.24], [0, 3.15, 0], [-0.2, 0, 0.55]]}, {"site": "P", "mean": 3.47, "tensor": [[3.41, 0, 0.23], [0, 3.27, 0], [-0.01, 0, 3.74]]}, {"site": "O1", "mean": -1.7, "tensor": [[-1.44, -0.14, -0.17], [-0.16, -1.49, 0.62], [-0.15, 0.59, -2.16]]}, {"site": "O2", "mean": -1.45, "tensor": [[-1.19, -0.23, 0.42], [-0.65, -2.29, 0.34], [0.39, 0.13, -0.87]]}, {"site": "O3", "mean": -1.44, "tensor": [[-1.73, -0.64, 0.44], [-0.66, -1.29, 0.32], [0.33, 0.24, -1.3]]}], "infrared_active_frequencies_cm-1": [111, 138, 146, 163, 187, 204, 220, 233, 238, 253, 361, 409, 457, 477, 503, 508, 560, 727, 741, 815, 914, 991, 1031, 1099, 1136, 1171, 1354, 1671, 3125, 3132], "permittivity_that_each_adds": [0.12, 0.4, 0.15, 0.17, 0.04, 0.68, 0.41, 0.07, 0.01, 0.4, 0.0, 0.0, 0.03, 0.11, 0.13, 0.09, 0.05, 0.03, 0.0, 0.09, 0.0, 0.08, 0.15, 0.09, 0.0, 0.04, 0.02, 0.07, 0.08, 0.01], "other_optical_frequencies_cm-1": [68, 111, 128, 133, 145, 157, 169, 184, 215, 232, 239, 276, 345, 409, 514, 515, 534, 568, 610, 715, 768, 852, 919, 926, 969, 1092, 1113, 1145, 1165, 1477, 1634, 3108, 3179], "highest_polar_longitudinal_frequency_cm-1": 3262}, "ground_state": {"method": "r²SCAN+U", "program": "dft", "energy_above_hull_meV_per_atom": 25, "magnetic_order": "antiferromagnetic"}, "notes_on_the_results": {"notes": ["Of the 3.52 that the ions add to the mean permittivity, 0.68 comes from the vibration at 204 cm⁻¹ (kinetic energy 50% Mn and 38% O), 0.41 from that at 220 cm⁻¹ (70% O and 23% Mn) and 0.40 from that at 138 cm⁻¹ (53% O, 28% Mn and 17% C). The lowest vibration that adds 0.1 or more is at 111 cm⁻¹ (85% O and 12% Mn), and adds 0.12. The polar vibrations' mean frequency, weighted by what each adds and taken over inverse squares, is 210 cm⁻¹.", "The lowest optical vibration's kinetic energy is 82% O and 14% Mn, and the highest one's 93% H.", "The structure's symmetry forbids piezoelectricity.", "For comparison, the crystal was relaxed again and calculated wholly in PBEsol, with a U of 3.9 eV on Mn. Its volume there is 0.3% larger. Its gap on the k-mesh is then 3.06 eV. That gives a mean electronic permittivity of 2.79 and a static one of 6.67, with the lowest vibration at 62 cm⁻¹. That relaxation, and any run in PBEsol with phonons or Berry phases, count in this record's times, but not in its values."]}, "run_times": {"this_property": ["r²SCAN+U finite-difference Γ-point phonons with their ground state (44 atoms, 24 k-points, spin-polarised): 10 min on 16 vCPUs (Intel Xeon).", "r²SCAN+U single point with Berry-phase polarisation, 35 runs (44 atoms, 36 k-points, spin-polarised): 16 to 70 s each on 16 vCPUs, summing to 22 min.", "HSE06 single point (44 atoms, 6 k-points, spin-polarised): 27 s on 16 vCPUs (Intel Xeon).", "HSE06 DFPT permittivity and Born charges with their ground state (44 atoms, 6 k-points, spin-polarised): 11 min on 32 vCPUs (Intel Xeon).", "PBEsol+U single point, 2 runs (44 atoms, spin-polarised): 7 s (24 k-points) and 22 s (90 k-points) on 16 vCPUs (AMD EPYC).", "PBEsol+U relaxation (44 atoms, 24 k-points, spin-polarised, 9 steps): 18 s on 16 vCPUs (AMD EPYC).", "PBEsol+U single point with band energies, 2 runs (44 atoms, 90 k-points, spin-polarised): 29 s (bands at 46 k-points) and 46 s (bands at 26 k-points) on 16 vCPUs.", "PBEsol+U DFPT Γ-point phonons, permittivity and Born charges with their ground state (44 atoms, 24 k-points, further k-points of its own for the field's response, spin-polarised): 4.4 min on 16 vCPUs (Intel Xeon).", "Together these used 17 vCPU-hours."]}}